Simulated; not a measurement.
{"formula": "BaHgS2", "space_group": "Pmc2_1", "property": "relaxed structure and ground state", "method": {"name": "MS2", "program": "VASP 6.6.1", "in_general": "The crystal is relaxed with density functional theory in VASP, a plane-wave PAW code, using MS2, a meta-GGA functional, with spin. DFT starts from a learned potential's guess (PET-MAD or PET-OMat) where that lies near the starting structure, and from the starting structure too where the guess goes far. A few collinear magnetic orders are tried wherever a moment survives, and the relaxation keeps the starting symmetry unless such an order lowers it. All this is at 0 K, for perfectly ordered crystals, without zero-point energy, spin–orbit coupling, a Hubbard U or long-range dispersion forces. VASP gives the energies, forces and stresses, and our own optimiser moves the atoms and the cell, with the stress corrected for the finite cutoff. In our tests, runs on one structure settled in states up to 0.17 eV per atom apart, and volumes were up to 8% too small."}, "structure": {"cell": {"a": 4.247, "b": 14.386, "c": 7.358}, "sites": [["Ba", "2a", 0, 0.1011, 0], ["Ba", "2a", 0, 0.3907, 0.3222], ["Hg", "2b", 0.5, 0.1411, 0.5057], ["Hg", "2b", 0.5, 0.3525, 0.8386], ["S", "2a", 0, 0.2226, 0.6148], ["S", "2b", 0.5, 0.0158, 0.2741], ["S", "2b", 0.5, 0.2621, 0.1055], ["S", "2b", 0.5, 0.469, 0.6137]], "relaxed_in": "MS2", "starting_structure": "a measured one from the Crystallography Open Database", "before_relaxation": {"space_group": "Pmc2_1", "cell": {"a": 4.217, "b": 14.409, "c": 7.335}, "sites": [["Ba", "2a", 0, 0.102, 0], ["Ba", "2a", 0, 0.391, 0.3233], ["Hg", "2b", 0.5, 0.1409, 0.5019], ["Hg", "2b", 0.5, 0.351, 0.8359], ["S", "2a", 0, 0.222, 0.6129], ["S", "2b", 0.5, 0.0164, 0.2757], ["S", "2b", 0.5, 0.2628, 0.1047], ["S", "2b", 0.5, 0.4682, 0.6138]]}}, "values": {"volume_Å3_per_atom": 28.1, "density_g_per_cm3": 5.94, "formation_energy_eV_per_atom": -1.297, "band_gap_eV": 1.35, "least_direct_gap_eV": 1.42, "magnetic_order": "none"}, "measured": ["Measured at an unlisted temperature: a = 4.217 Å, b = 14.409 Å and c = 7.335 Å (Wu et al., Inorganic Chemistry, 2015; COD 4342638). The relaxed volume is 0.9% larger. In the measured cell, the relaxed fractional coordinates put every atom within 0.03 Å of its measured place."], "notes_on_the_results": {"notes": ["Relaxed BaHgS₂: space group Pmc2_1, 16 atoms in the primitive cell, 28.10 Å³ per atom, 5.94 g/cm³", "Neighbours: Ba1 has 7 S (4 at 3.18, 2 at 3.24 and 1 at 3.33 Å). Ba2 has 7 S (2 at 3.22, 3 at 3.24 and 2 at 3.31 Å). Hg1 has 4 S (1 at 2.48, 2 at 2.56 and 1 at 3.00 Å) [HgS₄, with angles of 85, 98, 112 and 123°; 1 more S at 3.42 Å]. Hg2 has 5 S (1 at 2.35, 1 at 2.36 and 3 at 3.27 Å, the nearest two 168° apart). S1 has 2 Hg at 2.56 Å (112° apart) and 2 Ba at 3.24 and 3.33 Å. S2 and S4 have 2 Hg (1 at 2.36 to 2.48 and 1 at 3.00 to 3.27 Å) and 4 Ba at 3.18 to 3.31 Å. S3 has 1 Hg at 2.35 Å and 4 Ba at 3.24 Å. The shortest Hg–Hg distance is 3.91 Å.", "Formation energy: −1.297 eV per atom, from bcc Ba (space group Im-3m), solid Hg (space group R-3m) and orthorhombic S₈ (space group Fddd).", "Magnetism: no moments survive from a start with parallel spins.", "Band gap (MS2): 1.35 eV, indirect, from a point near k = (0.07, 0, 0) to the zone-boundary point k = (0, 0.5, 0). At their nearest, the two edges' k-points lie 0.24 Å⁻¹ apart. The least direct gap is 1.42 eV, at the zone-boundary point k = (0, 0.5, 0). Here k is in the reciprocal axes of the conventional cell."]}, "run_times": {"this_calculation": ["VASP, MS2 single point (16 atoms, 12 k-points, spin-polarised, light settings): 10 min on 4 vCPUs (AMD EPYC).", "VASP, MS2 single point (16 atoms, 60 k-points): 4.2 min on 16 vCPUs (AMD EPYC).", "The learned potential PET-OMat, finite-difference Hessian to precondition DFT's relaxation (16 atoms): 9 s on 4 vCPUs (AMD EPYC).", "VASP, MS2 relaxation (16 atoms, 12 k-points, 3 steps): 6.1 min on 16 vCPUs (AMD EPYC).", "VASP, MS2 single point with band energies (16 atoms, 24 k-points, bands at 62 k-points): 12 min on 16 vCPUs (AMD EPYC).", "Together these used 6.8 vCPU-hours."]}}